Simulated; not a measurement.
{"formula": "Fe3AgN", "space_group": "Pm-3m", "property": "electric field gradients and quadrupole couplings", "method": {"name": "r²SCAN", "program": "dft", "known_error": "In our tests on 74 crystals, none a known magnet or with a U, 83 quadrupole couplings lay typically 10% from the measured ones, but small ones can be far off, and in four salts with nearly degenerate d orbitals Fe's Mössbauer splittings were mostly 1.6 to 3 times too large."}, "notes": ["The gradients are for atoms at rest. Vzz is the tensor's principal value of largest size.", "The gradients are those of the magnetic state, whose order, uneven filling of the orbitals or slight distortion can give a site a gradient or an asymmetry that the structure's symmetry forbids. Where it makes a site's atoms differ, the largest is given.", "The remaining notes are on the crystal's structure and ground state.", "r²SCAN can give a metal moments that are too large, or that the real one lacks, and can choose the wrong order."], "values": {"sites": {"Fe": {"Vzz_1e21_V_per_m2": -3.65, "asymmetry": 0.0, "Vzz_axis": "along ⟨100⟩ (towards a neighbouring N)"}, "Ag": {"Vzz_1e21_V_per_m2": 0.0}, "N": {"Vzz_1e21_V_per_m2": 0.0}}}, "structure": {"cell": {"a": 3.879}, "sites": [["Fe", "3c", 0, 0.5, 0.5], ["Ag", "1a", 0, 0, 0], ["N", "1b", 0.5, 0.5, 0.5]], "relaxed_in": "r²SCAN", "starting_structure": "a calculated one from the Alexandria database"}, "ground_state": {"method": "r²SCAN", "program": "dft", "energy_above_hull_meV_per_atom": 117, "magnetic_order": "ferromagnetic"}, "notes_on_the_results": {"notes": ["Among the atoms of Fe, Vzz lies along 3 different directions.", "By Löwdin's projections, Fe's d orbitals hold 6.68 electrons, and dxy + dx²−y² − (dxz + dyz)/2 − dz² is +0.26, with z along the axis of Vzz. These counts move charge from anions to cations, so they compare only between sites with like neighbours, and to about 0.03 electron. A positive imbalance makes Vzz more positive, but uneven p orbitals, which aren't counted, often outweigh it."]}, "run_times": {"this_property": ["r²SCAN single point with electric field gradients, 2 runs (5 atoms, spin-polarised): 40 s (3,456 k-points) and 66 s (6,912 k-points) on 4 vCPUs (Intel Xeon).", "r²SCAN single point (5 atoms, 1,458 k-points, spin-polarised): 29 s on 4 vCPUs (Intel Xeon).", "Together these used 9.0 vCPU-minutes."]}}